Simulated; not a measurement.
{"material": "amorphous Ga₀.₇Ti₀.₃O₁N₀.₄₃ on monolayer MoS₂", "family": "amorphous insulators on monolayer channels", "design": {"channel": "MoS2", "host": "Ga", "guest": "Ti", "share": 0.3, "nitrogen": 0.3}, "what": "one periodic stack of amorphous Ga₀.₇Ti₀.₃O₁N₀.₄₃ and monolayer MoS₂, with two interfaces", "formula": "Ga38Mo12Ti16H8N24O57S24", "method": "A stack is periodic, with one perfect trigonal prismatic sheet of 12 formula units between the two faces of a film of the insulator. The film was melted and quenched alone by the learned potential PET-MAD, with every mass set to 25 u, and four hydrogens on each face, which extra anions balance (two H₂O in an oxide). Restraints kept it within 21 Å, the anions apart, and each hydrogen on an anion near its face. That potential, with D3's dispersion, laid the sheet on the film and set the stack's height. Then r²SCAN+rVV10 relaxed its atoms for up to about eight steps at Γ, and r²SCAN at one other k-point lined up the sheet and the film's middle by the potentials at their atoms. The insulator's edges are medians over 6 cells of the glass alone, which PET-MAD quenched and r²SCAN relaxed. They are from PBE0 with 1/ε∞ of exact exchange, in one snapshot of PET-MAD's zero-point and 300 K vibrations. The sheet is cut from the 2H crystal, as r²SCAN+rVV10 relaxes that. Its edges are the free sheet's in HSE06, each moved as spin–orbit coupling moves r²SCAN's. The code is our DFT code, but for the crystal, the spin–orbit shifts and the glass's ε∞, which are VASP's.", "check_against_measurements": {"summary": "This method failed its check, against 20 barriers for holes by photoemission on MoS₂ and WS₂ of one or more layers. A change of insulator was 1.31 eV off (root mean square), where 0.5 was allowed and predicting no change gives 1.28. The values were 1.0 eV off, and the worst, one each of TiO₂ and ZnO, 2.5 eV. Three changes of channel on silica were 0.95 eV off, against 0.57. Six conduction edges by internal photoemission were from 0.4 eV too low to 1.4 eV too high. These figures are from before hydrogen was tethered to the anions in the melt. The channel's gap, which the barrier for electrons subtracts, is unchecked, as are the density, the permittivity and the bonds.", "properties": {}}, "caveats": ["The barriers rest on the dipoles of the film's faces, which the potential and the assumed amount of hydrogen set, and the standard errors leave that out. The potential feels no long-range field, and nothing keeps a film unpolarised. So a stack's barriers are for the film's middle, between faces whose own can differ by 2 eV. An insulator that is grown on a sheet may meet it quite differently, and its screening of the sheet's gap isn't included.", "A stack has a gap if r²SCAN gives it over 0.3 eV at its one k-point. The others are averaged in, and the mean is unsound if they are the majority.", "By our own rule, a cell is partly crystallised if its cations' strongest Bragg peak is over half a perfect crystal's. Glassy ones have 0.15 to 0.4 of it, and some lie between.", "The hybrid's gaps of these glasses can miss those of real films by about 2 eV either way. Silica's is 9.9 eV against a measured 8.9 (Afanas'ev and Stesmans, 2000).", "The quick quench leaves defects in some films, such as molecules of water, or silicon with under four anions."], "this_stack": {"electron_barrier_ev": 0.692, "hole_barrier_ev": 1.374, "r2scan_gap_at_one_k_point_ev": 1.277}, "mean_of_all_stacks": {"electron_barrier_ev": 0.887, "hole_barrier_ev": 1.184, "percent_with_a_gap": 87.5}, "partly_crystallised": false, "strongest_bragg_peak_of_the_cations": 0.239, "closest_pair_across_without_hydrogen": {"atoms": "S–O", "angstrom": 2.77}, "hydrogens_on_no_anion": 0, "oxygens_with_two_or_more_hydrogens": 0, "quench_ps": 15.6, "structure_from_learned_potential": {"lattice_angstrom": [[11.0, 0.0, 0.0], [-5.5, 9.526, 0.0], [0.0, 0.0, 24.688]], "sites_fractional": [["Mo", 0.1377, 0.6513, 0.0589], ["S", 0.8067, 0.3197, 0.9963], ["S", 0.8063, 0.3198, 0.1225], ["Mo", 0.3056, 0.9849, 0.059], ["S", 0.9717, 0.6533, 0.9961], ["S", 0.9721, 0.6516, 0.1224], ["Mo", 0.1399, 0.1527, 0.0606], ["S", 0.805, 0.8186, 0.999], ["S", 0.8058, 0.8194, 0.1236], ["Mo", 0.3056, 0.4863, 0.0604], ["S", 0.9725, 0.1519, 0.9975], ["S", 0.9728, 0.1536, 0.1233], ["Mo", 0.4723, 0.8189, 0.0589], ["S", 0.1394, 0.4848, 0.9966], ["S", 0.1381, 0.4864, 0.123], ["Mo", 0.4728, 0.3204, 0.0599], ["S", 0.1381, 0.9854, 0.9975], ["S", 0.1403, 0.9852, 0.1234], ["Mo", 0.6379, 0.652, 0.0606], ["S", 0.3065, 0.3207, 0.9979], ["S", 0.3065, 0.3204, 0.1237], ["Mo", 0.8057, 0.9861, 0.0605], ["S", 0.4723, 0.6513, 0.9968], ["S", 0.4716, 0.6539, 0.1232], ["Mo", 0.6399, 0.1529, 0.0592], ["S", 0.3057, 0.8189, 0.9957], ["S", 0.3039, 0.817, 0.1207], ["Mo", 0.8059, 0.4861, 0.0593], ["S", 0.4727, 0.1535, 0.9964], ["S", 0.4723, 0.1525, 0.1213], ["Mo", 0.9726, 0.8183, 0.0605], ["S", 0.6387, 0.4868, 0.9968], ["S", 0.64, 0.4863, 0.123], ["Mo", 0.9726, 0.3196, 0.0597], ["S", 0.6406, 0.9862, 0.9964], ["S", 0.6385, 0.9861, 0.1224], ["O", 0.0955, 0.7345, 0.5506], ["O", 0.0033, 0.7346, 0.6948], ["Ga", 0.0131, 0.2901, 0.8173], ["Ga", 0.9149, 0.7489, 0.8332], ["Ti", 0.2092, 0.4753, 0.7024], ["Ga", 0.3123, 0.4211, 0.3044], ["O", 0.9989, 0.8147, 0.4622], ["N", 0.6303, 0.9049, 0.7798], ["O", 0.5276, 0.0463, 0.4316], ["O", 0.1774, 0.0533, 0.5844], ["Ti", 0.9239, 0.714, 0.5193], ["Ga", 0.4913, 0.4787, 0.6314], ["Ga", 0.9936, 0.4191, 0.588], ["O", 0.5582, 0.4926, 0.432], ["Ga", 0.6282, 0.5935, 0.3669], ["Ti", 0.5818, 0.5105, 0.7939], ["O", 0.3488, 0.1057, 0.8419], ["O", 0.2879, 0.689, 0.8513], ["O", 0.4768, 0.5348, 0.8418], ["O", 0.5017, 0.846, 0.6837], ["O", 0.9268, 0.9616, 0.2974], ["O", 0.2971, 0.554, 0.2644], ["O", 0.9808, 0.6921, 0.3556], ["O", 0.4182, 0.3562, 0.2726], ["N", 0.2694, 0.7479, 0.3259], ["Ga", 0.6926, 0.1647, 0.39], ["O", 0.8533, 0.2303, 0.4717], ["Ga", 0.1674, 0.3556, 0.5012], ["N", 0.538, 0.7651, 0.4703], ["N", 0.1303, 0.6924, 0.2262], ["Ti", 0.8971, 0.1672, 0.6457], ["O", 0.3532, 0.5013, 0.503], ["Ga", 0.8615, 0.4641, 0.8024], ["Ga", 0.4377, 0.5793, 0.4367], ["Ga", 0.6251, 0.3185, 0.7076], ["O", 0.2121, 0.6121, 0.6549], ["O", 0.6157, 0.6345, 0.7372], ["Ti", 0.1457, 0.5902, 0.2757], ["Ga", 0.7291, 0.8173, 0.4635], ["O", 0.7329, 0.6695, 0.5048], ["O", 0.8854, 0.8295, 0.7686], ["O", 0.3247, 0.4164, 0.6739], ["O", 0.3725, 0.2983, 0.5991], ["Ga", 0.9442, 0.1435, 0.4328], ["O", 0.0706, 0.2192, 0.5546], ["O", 0.7828, 0.1165, 0.7023], ["N", 0.2226, 0.9459, 0.3902], ["O", 0.9662, 0.4285, 0.3064], ["O", 0.3175, 0.2099, 0.4815], ["O", 0.0457, 0.1342, 0.6691], ["N", 0.1307, 0.0005, 0.3776], ["O", 0.281, 0.8992, 0.6445], ["Ti", 0.7902, 0.1071, 0.5358], ["Ga", 0.0875, 0.1368, 0.7453], ["N", 0.9739, 0.0978, 0.808], ["Ga", 0.5211, 0.7358, 0.7418], ["O", 0.1259, 0.3249, 0.7523], ["Ga", 0.9431, 0.2454, 0.3117], ["Ga", 0.2496, 0.8596, 0.2623], ["O", 0.5908, 0.1998, 0.646], ["O", 0.124, 0.2567, 0.3038], ["Ga", 0.5962, 0.0332, 0.2795], ["Ga", 0.6505, 0.476, 0.4903], ["Ti", 0.1855, 0.6945, 0.7969], ["Ga", 0.8718, 0.4988, 0.3505], ["O", 0.92, 0.8276, 0.5747], ["Ti", 0.9701, 0.544, 0.6889], ["O", 0.2811, 0.7666, 0.4548], ["O", 0.636, 0.4482, 0.6501], ["Ga", 0.7984, 0.9261, 0.8054], ["O", 0.3911, 0.2346, 0.3679], ["Ga", 0.1725, 0.7482, 0.3904], ["N", 0.1331, 0.2816, 0.43], ["O", 0.3402, 0.6043, 0.759], ["Ti", 0.6048, 0.0124, 0.7273], ["O", 0.7961, 0.1631, 0.2573], ["N", 0.8293, 0.0018, 0.5959], ["N", 0.3705, 0.7654, 0.5576], ["Ga", 0.4777, 0.6771, 0.5425], ["O", 0.0252, 0.3709, 0.6585], ["N", 0.812, 0.4442, 0.7282], ["Ga", 0.3143, 0.54, 0.8377], ["O", 0.5016, 0.3396, 0.7584], ["O", 0.6189, 0.2962, 0.2391], ["Ti", 0.1109, 0.0647, 0.3036], ["O", 0.2071, 0.0019, 0.268], ["O", 0.7479, 0.5497, 0.8262], ["Ti", 0.9323, 0.4312, 0.4612], ["O", 0.367, 0.0077, 0.5303], ["Ti", 0.3922, 0.1918, 0.5402], ["N", 0.5969, 0.8714, 0.3012], ["Ga", 0.954, 0.8281, 0.3899], ["N", 0.4396, 0.969, 0.2304], ["Ga", 0.7529, 0.8007, 0.6167], ["O", 0.784, 0.3593, 0.4028], ["Ti", 0.4555, 0.907, 0.4891], ["Ga", 0.4264, 0.7181, 0.3187], ["Ga", 0.0288, 0.0288, 0.8722], ["N", 0.436, 0.5682, 0.3583], ["Ga", 0.2159, 0.9091, 0.5771], ["N", 0.82, 0.2436, 0.5878], ["Ga", 0.4093, 0.0704, 0.3775], ["N", 0.7639, 0.7851, 0.387], ["N", 0.8781, 0.9973, 0.4872], ["O", 0.8928, 0.5029, 0.6162], ["Ga", 0.1787, 0.8975, 0.7052], ["O", 0.6919, 0.4877, 0.3292], ["N", 0.5883, 0.3266, 0.5375], ["O", 0.8689, 0.3188, 0.8297], ["O", 0.0536, 0.5491, 0.4139], ["O", 0.0064, 0.645, 0.8252], ["Ga", 0.3816, 0.1407, 0.7711], ["O", 0.1638, 0.3861, 0.8623], ["Ti", 0.987, 0.0234, 0.554], ["Ga", 0.8304, 0.7512, 0.701], ["O", 0.2624, 0.8628, 0.7631], ["Ga", 0.7625, 0.9216, 0.3364], ["N", 0.567, 0.6583, 0.6021], ["N", 0.8337, 0.1142, 0.3682], ["O", 0.6095, 0.0052, 0.532], ["O", 0.0881, 0.5454, 0.7476], ["O", 0.1816, 0.1753, 0.9012], ["O", 0.0946, 0.9065, 0.8553], ["Ti", 0.5393, 0.3129, 0.3029], ["N", 0.2299, 0.0925, 0.7186], ["Ga", 0.2387, 0.1946, 0.4144], ["N", 0.5672, 0.148, 0.3302], ["Ga", 0.202, 0.6625, 0.5185], ["N", 0.0793, 0.469, 0.5201], ["Ga", 0.2318, 0.1893, 0.6477], ["O", 0.5391, 0.1311, 0.7484], ["N", 0.8411, 0.857, 0.8713], ["Ti", 0.6953, 0.3387, 0.6007], ["Ga", 0.3574, 0.7799, 0.633], ["O", 0.8487, 0.5198, 0.4954], ["H", 0.795, 0.2381, 0.2369], ["H", 0.6109, 0.3441, 0.2076], ["H", 0.4461, 0.9062, 0.2018], ["H", 0.4427, 0.0512, 0.2102], ["H", 0.312, 0.1576, 0.8619], ["H", 0.1826, 0.2629, 0.8903], ["H", 0.776, 0.8172, 0.9035], ["H", 0.1971, 0.9577, 0.8473]]}, "structure_after_r2scan": {"lattice_angstrom": [[11.0, 0.0, 0.0], [-5.5, 9.526, 0.0], [0.0, 0.0, 24.688]], "sites_fractional": [["Mo", 0.0998, 0.6598, 0.0578], ["S", 0.7677, 0.328, 0.9941], ["S", 0.7681, 0.3262, 0.1205], ["Mo", 0.2667, 0.9932, 0.0573], ["S", 0.9332, 0.6605, 0.9946], ["S", 0.9342, 0.6589, 0.122], ["Mo", 0.1012, 0.1607, 0.0582], ["S", 0.7651, 0.8242, 0.9971], ["S", 0.7671, 0.8277, 0.1223], ["Mo", 0.2671, 0.4947, 0.0591], ["S", 0.9356, 0.1598, 0.994], ["S", 0.9347, 0.1612, 0.1211], ["Mo", 0.434, 0.8274, 0.0574], ["S", 0.1019, 0.4943, 0.9945], ["S", 0.0985, 0.4931, 0.1215], ["Mo", 0.4336, 0.3273, 0.0587], ["S", 0.0975, 0.9915, 0.9955], ["S", 0.1014, 0.9937, 0.1216], ["Mo", 0.599, 0.6594, 0.0596], ["S", 0.2683, 0.33, 0.9964], ["S", 0.2669, 0.3272, 0.1223], ["Mo", 0.7684, 0.9943, 0.058], ["S", 0.4338, 0.6594, 0.9952], ["S", 0.433, 0.6622, 0.1224], ["Mo", 0.6007, 0.1607, 0.0571], ["S", 0.2667, 0.8264, 0.9939], ["S", 0.2661, 0.8266, 0.12], ["Mo", 0.7674, 0.4938, 0.0581], ["S", 0.4331, 0.1614, 0.9943], ["S", 0.4334, 0.1592, 0.1206], ["Mo", 0.9333, 0.8255, 0.0592], ["S", 0.5998, 0.4941, 0.9954], ["S", 0.601, 0.4927, 0.1223], ["Mo", 0.9346, 0.3269, 0.0571], ["S", 0.6015, 0.9938, 0.994], ["S", 0.6027, 0.9951, 0.12], ["O", 0.1069, 0.736, 0.5503], ["O", 0.0068, 0.728, 0.6963], ["Ga", 0.0235, 0.2871, 0.8179], ["Ga", 0.9232, 0.7453, 0.8359], ["Ti", 0.224, 0.4718, 0.7011], ["Ga", 0.3169, 0.4205, 0.3058], ["O", 0.0074, 0.8167, 0.4632], ["N", 0.6428, 0.8973, 0.78], ["O", 0.5373, 0.0448, 0.4325], ["O", 0.1831, 0.0493, 0.5851], ["Ti", 0.9348, 0.7146, 0.5201], ["Ga", 0.5019, 0.4729, 0.6305], ["Ga", 0.0085, 0.4226, 0.5895], ["O", 0.5699, 0.4933, 0.432], ["Ga", 0.6368, 0.5945, 0.3667], ["Ti", 0.5909, 0.5026, 0.7938], ["O", 0.3627, 0.1018, 0.842], ["O", 0.3048, 0.6903, 0.8437], ["O", 0.4888, 0.5333, 0.8404], ["O", 0.5136, 0.8443, 0.6845], ["O", 0.9348, 0.9643, 0.2978], ["O", 0.3063, 0.5551, 0.265], ["O", 0.9858, 0.6867, 0.3578], ["O", 0.4178, 0.3487, 0.2748], ["N", 0.2768, 0.7473, 0.3261], ["Ga", 0.7011, 0.1653, 0.3904], ["O", 0.8647, 0.2313, 0.4727], ["Ga", 0.1764, 0.3548, 0.5026], ["N", 0.548, 0.7631, 0.4707], ["N", 0.1332, 0.6875, 0.2276], ["Ti", 0.907, 0.167, 0.6466], ["O", 0.3636, 0.4988, 0.504], ["Ga", 0.8637, 0.457, 0.8066], ["Ga", 0.4472, 0.5759, 0.4374], ["Ga", 0.6331, 0.3132, 0.7079], ["O", 0.2377, 0.6019, 0.6496], ["O", 0.6358, 0.6293, 0.7365], ["Ti", 0.1511, 0.5859, 0.2767], ["Ga", 0.7397, 0.8162, 0.4642], ["O", 0.7425, 0.6683, 0.5055], ["O", 0.8956, 0.8249, 0.7707], ["O", 0.3294, 0.3984, 0.6721], ["O", 0.3872, 0.2929, 0.5974], ["Ga", 0.9526, 0.1429, 0.4331], ["O", 0.0783, 0.2169, 0.5559], ["O", 0.7935, 0.115, 0.7037], ["N", 0.2295, 0.9432, 0.391], ["O", 0.9698, 0.427, 0.3064], ["O", 0.3324, 0.209, 0.4803], ["O", 0.0565, 0.1367, 0.669], ["N", 0.1382, 0.9992, 0.3767], ["O", 0.2851, 0.8886, 0.6454], ["Ti", 0.8008, 0.107, 0.5363], ["Ga", 0.0984, 0.1374, 0.7447], ["N", 0.9873, 0.0961, 0.8086], ["Ga", 0.5399, 0.7312, 0.7399], ["O", 0.1325, 0.3244, 0.7521], ["Ga", 0.9484, 0.244, 0.3121], ["Ga", 0.2557, 0.856, 0.2629], ["O", 0.6004, 0.1973, 0.6455], ["O", 0.1294, 0.2583, 0.3058], ["Ga", 0.6013, 0.0312, 0.2802], ["Ga", 0.6634, 0.4755, 0.4898], ["Ti", 0.1897, 0.702, 0.7974], ["Ga", 0.8729, 0.4957, 0.349], ["O", 0.927, 0.8261, 0.5757], ["Ti", 0.9753, 0.5358, 0.6906], ["O", 0.2919, 0.7673, 0.4553], ["O", 0.6478, 0.4458, 0.651], ["Ga", 0.8114, 0.9241, 0.8069], ["O", 0.4022, 0.2324, 0.3693], ["Ga", 0.1805, 0.7456, 0.3909], ["N", 0.1427, 0.279, 0.4317], ["O", 0.3634, 0.5884, 0.7543], ["Ti", 0.6166, 0.0065, 0.7286], ["O", 0.8002, 0.1625, 0.2578], ["N", 0.8388, 0.0014, 0.5977], ["N", 0.3825, 0.7663, 0.5572], ["Ga", 0.4868, 0.6743, 0.5432], ["O", 0.0303, 0.375, 0.662], ["N", 0.8205, 0.4368, 0.7311], ["Ga", 0.3254, 0.5365, 0.832], ["O", 0.5085, 0.3312, 0.7584], ["O", 0.6188, 0.2882, 0.2403], ["Ti", 0.1186, 0.0655, 0.3035], ["O", 0.2138, 0.9978, 0.27], ["O", 0.7532, 0.5416, 0.829], ["Ti", 0.9445, 0.4318, 0.4611], ["O", 0.38, 0.0074, 0.5319], ["Ti", 0.4083, 0.1905, 0.5388], ["N", 0.6038, 0.87, 0.3019], ["Ga", 0.9634, 0.8272, 0.3903], ["N", 0.4449, 0.9677, 0.2305], ["Ga", 0.7621, 0.7993, 0.6188], ["O", 0.796, 0.3604, 0.4031], ["Ti", 0.469, 0.9019, 0.4882], ["Ga", 0.433, 0.7162, 0.3193], ["Ga", 0.0452, 0.0285, 0.8723], ["N", 0.4439, 0.5672, 0.359], ["Ga", 0.2283, 0.9098, 0.5778], ["N", 0.8346, 0.2456, 0.5889], ["Ga", 0.417, 0.0662, 0.379], ["N", 0.7738, 0.7856, 0.3875], ["N", 0.8863, 0.9975, 0.4883], ["O", 0.9032, 0.5032, 0.6174], ["Ga", 0.1811, 0.8942, 0.7043], ["O", 0.6961, 0.4849, 0.3287], ["N", 0.6052, 0.3247, 0.5365], ["O", 0.8778, 0.3132, 0.8311], ["O", 0.0696, 0.5477, 0.415], ["O", 0.0112, 0.6383, 0.8275], ["Ga", 0.3874, 0.1269, 0.7702], ["O", 0.1762, 0.3891, 0.8612], ["Ti", 0.9955, 0.0214, 0.5551], ["Ga", 0.838, 0.7464, 0.7032], ["O", 0.2694, 0.8725, 0.7642], ["Ga", 0.7702, 0.9213, 0.3369], ["N", 0.5752, 0.6554, 0.6036], ["N", 0.8407, 0.1133, 0.3689], ["O", 0.621, 0.0028, 0.5325], ["O", 0.1151, 0.5636, 0.7447], ["O", 0.1963, 0.1771, 0.9008], ["O", 0.1074, 0.9024, 0.8572], ["Ti", 0.5414, 0.3084, 0.3049], ["N", 0.2389, 0.0906, 0.7175], ["Ga", 0.2474, 0.1925, 0.4146], ["N", 0.5741, 0.1457, 0.3312], ["Ga", 0.2129, 0.6632, 0.5191], ["N", 0.0909, 0.4697, 0.5211], ["Ga", 0.2443, 0.1913, 0.6474], ["O", 0.5491, 0.1238, 0.7483], ["N", 0.8561, 0.8578, 0.8733], ["Ti", 0.7084, 0.337, 0.601], ["Ga", 0.372, 0.7793, 0.6326], ["O", 0.8624, 0.5222, 0.495], ["H", 0.7973, 0.2374, 0.238], ["H", 0.6123, 0.3423, 0.2107], ["H", 0.4539, 0.9085, 0.2008], ["H", 0.449, 0.0524, 0.2117], ["H", 0.3317, 0.158, 0.8622], ["H", 0.1987, 0.2651, 0.8894], ["H", 0.7912, 0.8211, 0.9057], ["H", 0.2098, 0.954, 0.849]]}, "definitions": "The barrier for holes is the channel's valence edge less the insulator's, and that for electrons is the insulator's conduction edge less the channel's. By our own rule, the glass's valence edge passes over one filled level for every 20 anions, which in oxides usually puts it 0.2 to 0.7 eV under the highest, and with nitrogen can put it further. Its conduction edge passes over up to as many empty levels that are spread over fewer than ten atoms.", "run_times": ["r²SCAN and HSE06 on the channel in our DFT code, 2 runs (3 to 12 atoms): 8 to 30 s each on 16 vCPUs (AMD EPYC, Intel Xeon).", "melt, quench and vibrations of the glass with PET-MAD, 6 runs (122 atoms): 1,941 to 3,144 s each on 4 vCPUs (AMD EPYC).", "r²SCAN relaxation of the glass in our DFT code, 6 runs (122 atoms): 311 to 630 s each on 16 vCPUs (AMD EPYC, Intel Xeon).", "levels of the glass in our DFT code, once with HSE06 and twice with dielectric-dependent PBE0, 6 runs (122 atoms): 480 to 1,030 s each on 16 vCPUs (AMD EPYC, Intel Xeon).", "melt and quench of the film with PET-MAD, 16 runs (143 atoms): 1,013 to 3,450 s each on 4 vCPUs (AMD EPYC, Intel Xeon).", "relaxation of the sheet on the film with PET-MAD and D3, 16 runs (179 atoms): 455 to 919 s each on 4 vCPUs (AMD EPYC).", "r²SCAN+rVV10 relaxation of the stack in our DFT code, 16 runs (179 atoms): 74 to 144 s each on 16 vCPUs (AMD EPYC, Intel Xeon)."]}